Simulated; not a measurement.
{"formula": "WMoTe4", "space_group": "Cmm2", "property": "Seebeck coefficient against doping and temperature", "of": {"carriers": "holes"}, "method": {"name": "Boltzmann equation at a constant relaxation time, on r²SCAN's bands with spin–orbit coupling and without rVV10", "program": "The DFT code and BoltzTraP2 26.3.1", "known_error": "In our tests on 18 doped crystals with gaps under 1 eV in r²SCAN, it missed 76 measured coefficients by 24 μV/K in the median, and nine in ten by under 100."}, "notes": ["BoltzTraP2 interpolated the bands from 431 k-points that symmetry leaves distinct, and misses further points near the edges by about 1 meV.", "Each mass is that of one parabolic band with as many holes and the same conductivity or Seebeck coefficient. Those are of the holes alone, and count the undoped crystal's own among them.", "The values without an axis are for grains of all orientations side by side.", "While one sign of carrier conducts, the coefficient depends on how the relaxation time changes with energy, and not on its length. The second set of values has scattering in proportion to the density of states, which in doped crystals missed measurements by more, nearly always falling short, and sometimes had the wrong sign.", "The highest power factor is sought among the dopings of 10¹⁷ to 10²¹ per cm³ that give the coefficient the carriers' own sign, and leave the Fermi level within 0.5 eV of the gap.", "Doping only moves the Fermi level in the static crystal's bands, which is crude at 10²¹ per cm³. Phonon drag and polarons are left out, and whether the crystal can be so doped or so heated isn't calculated.", "The remaining notes are on the crystal's structure and ground state.", "Without spin–orbit coupling, a narrow gap in r²SCAN+rVV10 of a compound of Sb, Te, Hg or Tl can be too wide as well as too narrow.", "With spin–orbit coupling a gap in r²SCAN+rVV10 is usually too narrow, so it needn't be nearer the real one than the gap without."], "caution": "Some of these results are doubtful; see the notes after them.", "structure": {"cell": {"a": 3.553, "b": 14.522, "c": 6.121}, "sites": [["W", "2a", 0, 0, 0], ["Mo", "2b", 0, 0.5, 0.4983], ["Te", "4e", 0, 0.1238, 0.3332], ["Te", "4e", 0, 0.3766, 0.8327]], "relaxed_in": "r²SCAN+rVV10", "starting_structure": "a calculated one from the Open Quantum Materials Database"}, "values": {"net_doping_per_cm3": [1e+18, 1e+19, 1e+20, 1e+21], "seebeck_coefficient_microvolt_per_K": {"300 K": [512, 316, 138, 44], "600 K": [610, 415, 226, 88], "900 K": [112, 452, 288, 129]}, "seebeck_coefficient_with_scattering_by_density_of_states_microvolt_per_K": {"300 K": [456, 261, 86, 8], "600 K": [542, 346, 156, 23], "900 K": [280, 389, 209, 49]}, "seebeck_coefficient_by_axis_microvolt_per_K": {"a": {"300 K": [515, 318, 139, 35], "600 K": [606, 411, 221, 79], "900 K": [170, 451, 282, 125]}, "b": {"300 K": [531, 336, 187, 86], "600 K": [691, 511, 323, 134], "900 K": [-311, 448, 359, 158]}, "c": {"300 K": [508, 312, 135, 41], "600 K": [605, 410, 220, 84], "900 K": [195, 453, 283, 125]}}, "conductivity_over_relaxation_time_1e18_per_ohm_m_s": {"300 K": [0.039, 0.38, 3.5, 21], "600 K": [0.03, 0.3, 2.8, 19], "900 K": [0.072, 0.24, 2.3, 17]}, "conductivity_over_relaxation_time_by_axis_1e18_per_ohm_m_s": {"a": {"300 K": [0.05, 0.49, 4.6, 25], "600 K": [0.039, 0.38, 3.6, 23], "900 K": [0.084, 0.3, 2.8, 20]}, "b": {"300 K": [0.0032, 0.032, 0.3, 6.7], "600 K": [0.0042, 0.042, 0.45, 6.5], "900 K": [0.031, 0.055, 0.52, 5.8]}, "c": {"300 K": [0.064, 0.63, 5.6, 30], "600 K": [0.048, 0.47, 4.4, 28], "900 K": [0.1, 0.37, 3.5, 25]}}, "undoped_seebeck_coefficient_microvolt_per_K": {"600 K": -106, "900 K": -104}, "undoped_seebeck_coefficient_with_scattering_by_density_of_states_microvolt_per_K": {"600 K": 190, "900 K": 131}, "undoped_seebeck_coefficient_by_axis_microvolt_per_K": {"a": {"600 K": -5, "900 K": -40}, "b": {"600 K": -718, "900 K": -471}, "c": {"600 K": 38, "900 K": -10}}, "undoped_conductivity_over_relaxation_time_1e18_per_ohm_m_s": {"600 K": 0.0024, "900 K": 0.07}, "undoped_conductivity_over_relaxation_time_by_axis_1e18_per_ohm_m_s": {"a": {"600 K": 0.0027, "900 K": 0.079}, "b": {"600 K": 0.0012, "900 K": 0.038}, "c": {"600 K": 0.0032, "900 K": 0.094}}, "undoped_carriers_of_each_sign_per_cm3": {"600 K": 3.6e+16, "900 K": 1.3e+18}, "fermi_level_below_the_valence_band_top_eV": {"300 K": [-0.09, -0.03, 0.05, 0.22], "600 K": [-0.25, -0.13, 0.0, 0.2], "900 K": [-0.38, -0.25, -0.07, 0.17]}, "conductivity_mass_in_electron_masses": {"300 K": [0.73, 0.73, 0.81, 1.4], "600 K": [0.93, 0.94, 1.0, 1.5], "900 K": [1.2, 1.2, 1.2, 1.7]}, "seebeck_mass_in_electron_masses": {"300 K": [1.2, 1.2, 1.2, 1.5], "600 K": [1.3, 1.3, 1.3, 1.5], "900 K": [1.4, 1.4, 1.4, 1.6]}, "highest_power_factor_over_relaxation_time_1e10_W_per_m_K2_s": {"300 K": 6.7, "600 K": 17, "900 K": 29}, "doping_at_that_power_factor_per_cm3": {"300 K": 9e+19, "600 K": 3e+20, "900 K": 7e+20}, "seebeck_coefficient_at_that_power_factor_microvolt_per_K": {"300 K": 146, "600 K": 146, "900 K": 146}, "gap_of_these_bands_eV": 0.86}, "ground_state": {"method": "r²SCAN+rVV10", "program": "dft", "energy_above_hull_meV_per_atom": 25, "magnetic_order": "none"}, "notes_on_the_results": {"notes": ["The undoped crystal's own electrons and holes change the coefficient by 10 μV/K or more up to 10¹⁹ per cm³ at 900 K, and the second set's often at heavier doping and lower temperature too. Those values hang on the gap, and on giving electrons and holes the same relaxation time. r²SCAN usually makes a gap too narrow. HSE06 gives these bands a gap of 1.07 eV.", "The bands have a gap of 0.86 eV, against a gap of 1.06 eV without spin–orbit coupling.", "Within 0.3 eV of their top, the valence bands have maxima at a point near k = (0.32, 0.99, 0) (2 valleys, in one spin–orbit branch) and at the zone-boundary point k = (0, 1, 0) (one valley, 0.11 eV lower). Here k is in the reciprocal axes of the conventional cell. Valleys with a barrier of under 15 meV between them count as one. Where the coupling parts the spins, a valley that is named for a point may lie beside it.", "The undoped values hang on the gap, and the coefficient above all on the assumption that electrons and holes have the same relaxation time. At 600 and 900 K the two sets disagree even in its sign, so the bands alone don't settle it. At 600 K they hold only for a perfect crystal, since a real one's defects can outnumber so few carriers. At 300 K the gap is too wide for the sums to give them.", "The remaining notes are on the crystal's structure and ground state.", "Another structure of this formula, one from Alexandria in space group Cm, lies 16 meV per atom below the crystal."]}, "run_times": {"this_property": ["r²SCAN single point, 2 runs (6 atoms): 8 s (60 k-points) and 14 s (240 k-points) on 4 vCPUs (AMD EPYC).", "r²SCAN single point with band energies, 4 runs (6 atoms, 60 k-points): from 8 s (bands at 11 k-points) to 17 s (bands at 103 k-points) on 4 vCPUs (AMD EPYC), summing to 45 s.", "r²SCAN+SOC single point with band energies, 3 runs (6 atoms, 60 k-points): from 13 s (bands at 51 k-points) to 50 s (bands at 184 k-points) on 16 vCPUs (Intel Xeon), summing to 1.8 min.", "r²SCAN+SOC single point with band energies (6 atoms, 60 k-points, bands at 6 k-points): 33 s on 4 vCPUs (Intel Xeon).", "BoltzTraP2, band interpolation and Boltzmann transport (6 atoms, 18 bands, 431 irreducible k-points): 25 s on 4 vCPUs (AMD EPYC).", "BoltzTraP2, band interpolation and search for valleys (6 atoms, 18 bands, 431 irreducible k-points): 14 s on 4 vCPUs (AMD EPYC).", "Together these used 38 vCPU-minutes."]}}